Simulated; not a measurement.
{"formula": "GeSi3", "space_group": "P-4m2", "property": "surface energy and band edges", "of": {"face": "(1 0 0)", "terminations": ["GeSi, with 2 Si at 1.94 Å beneath it as cut", "2 Si, with GeSi at 1.94 Å beneath it as cut"]}, "method": {"name": "r²SCAN on a slab, with HSE06 for the band edges that are marked so", "program": "dft", "known_error": "In our tests on ten faces, ionisation energies were on average 0.4 eV off in HSE06 and 0.8 in r²SCAN, and up to 1.1 and 1.7 too low (MgO), and seven faces' affinities 0.3 and 0.4 eV off on average, and up to 0.9 and 1.2; the surface energy is untested."}, "notes": ["The band edges given are the crystal's own.", "Broken Ge–Si and Si–Si bonds may be left dangling, and a face that rebonds can have a far lower energy and other band edges.", "The surface stress is rough: in our test on one face of a metal, it went from 0.8 to 1.9 N/m with the mesh and the thickness.", "The cut breaks 4.7 Ge–Si (2.39 Å) and 4.7 Si–Si (2.36 Å) bonds per nm², for the two new faces together.", "The slab's two sides differ, so its energy and stress are their means, and any pair of numbers is in the order of the terminations.", "The slab is bare and stoichiometric. A learned potential (PET-OMat) chose its cut and starting positions, from which r²SCAN relaxed it, with its middle held. A reconstruction may have been missed."], "caution": "Some of these results are doubtful; see the notes after them.", "structure": {"cell": {"a": 3.885, "c": 5.493}, "sites": [["Ge", "1a", 0, 0, 0], ["Si", "1c", 0.5, 0.5, 0.5], ["Si", "2g", 0, 0.5, 0.2549]], "relaxed_in": "r²SCAN", "starting_structure": "an ordered model of a disordered alloy, made by putting other elements into a structure from the Materials Project or the Crystallography Open Database and relaxing it with the learned potential PET-OMat", "slab": {"atoms": 24, "thickness_A": 23.3, "surface_cell": {"a": 3.88, "b": 5.49, "gamma": 90.0}}}, "values": {"mean_surface_energy_J_per_m2": 1.62, "ionisation_energy_eV": [5.16, 5.2], "electron_affinity_eV": [4.6, 4.65], "ionisation_energy_hse06_eV": [5.28, 5.4], "electron_affinity_hse06_eV": [4.36, 4.49], "work_function_eV": [5.09, 5.14], "mean_tensile_surface_stress_averaged_over_directions_N_per_m": 0.0, "outer_atoms_move_out_from_slab_middle_A": [{"Ge": -0.5, "Si": 0.19}, {"Si": {"least": -0.51, "greatest": 0.17}}]}, "ground_state": {"method": "r²SCAN", "program": "dft", "energy_above_hull_meV_per_atom": 8, "magnetic_order": "none"}, "notes_on_the_results": {"notes": ["The slab has no gap, because its faces have states of their own or charge passes between them. Moments or a larger reconstruction could open a gap and lower the energy.", "HSE06 was run on a mesh that is coarse for a slab with no gap, so its band edges are less sure.", "Another cut of this face gives 1.72 J/m².", "The remaining notes are on the crystal's structure and ground state.", "At its size, the gap in r²SCAN is typically 20 to 40% too narrow, by our tests, and can be under half the real one."]}, "run_times": {"this_property": ["The learned potential PET-OMat, first guess at the structure, which DFT may not use (4 atoms): 13 s on 4 vCPUs (AMD EPYC).", "The learned potential PET-OMat, screening and relaxations of candidate slabs, 3 runs (at most 128 atoms): from 33 s (1 face) to 3.6 min (12 faces) on 16 vCPUs (AMD EPYC), summing to 4.9 min.", "r²SCAN single point, 20 runs: from 11 s (8 atoms, 1,176 k-points) to 1.7 min (56 atoms, 70 k-points, cell with vacuum) on 16 vCPUs (AMD EPYC), summing to 11 min.", "r²SCAN single point, 12 runs: from 8 s (4 atoms, 432 k-points) to 45 s (8 atoms, 1,470 k-points) on 4 vCPUs (AMD EPYC), summing to 4.3 min.", "r²SCAN relaxation in a fixed cell, 13 runs (cell with vacuum): from 9 s (16 atoms, 30 k-points, 5 steps) to 84 s (48 atoms, 40 k-points, 8 steps) on 16 vCPUs (AMD EPYC), summing to 8.0 min.", "r²SCAN single point with band energies, 2 runs (cell with vacuum): 39 s (32 atoms, 32 k-points, bands at 26 k-points) and 60 s (56 atoms, 24 k-points, bands at 21 k-points) on 16 vCPUs (AMD EPYC).", "r²SCAN single point with band energies, 2 runs (4 atoms, bands at 1 k-point): 5 s (245 k-points) and 5 s (216 k-points) on 4 vCPUs (AMD EPYC).", "HSE06 single point with band energies (4 atoms, 245 k-points, bands at 4 k-points): 13 s on 16 vCPUs (AMD EPYC).", "HSE06 single point, 5 runs (cell with vacuum): from 2.5 min (16 atoms, 24 k-points) to 15 min (40 atoms, 10 k-points) on 16 vCPUs (AMD EPYC), summing to 30 min.", "Together these used 15 vCPU-hours.", "These runs were for 5 cuts of its faces together."]}}